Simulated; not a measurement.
{"formula": "Co2FeGe", "space_group": "Fm-3m", "property": "relaxed structure and ground state", "method": {"name": "rVV10", "program": "VASP 6.6.1", "in_general": "The crystal is relaxed with density functional theory in VASP, a plane-wave PAW code, using rVV10, a nonlocal van der Waals functional, with spin. DFT starts from a learned potential's guess (PET-MAD or PET-OMat) where that lies near the starting structure, and from the starting structure too where the guess goes far. A few collinear magnetic orders are tried wherever a moment survives, and the relaxation keeps the starting symmetry unless such an order lowers it. All this is at 0 K, for perfectly ordered crystals, without zero-point energy, spin–orbit coupling or a Hubbard U. VASP gives the energies, forces and stresses, and our own optimiser moves the atoms and the cell, with the stress corrected for the finite cutoff.", "caveats": ["This functional's exchange is a GGA's, which makes a magnetic insulator's gap far too narrow, or closes it. In our test rev-vdW-DF2 gave NiCl₂ 1.0 eV, where HSE06 gave 4.2."]}, "notes": ["This functional's exchange is a GGA's, which makes a magnetic insulator's gap far too narrow, or closes it. In our test rev-vdW-DF2 gave NiCl₂ 1.0 eV, where HSE06 gave 4.2."], "values": {"volume_Å3_per_atom": 11.98, "density_g_per_cm3": 8.54, "formation_energy_eV_per_atom": -0.098, "band_gap_eV": 0.0, "magnetic_order": "ferromagnetic", "net_spin_moment_μB_per_formula_unit": 5.58, "largest_atomic_spin_moment_μB": 2.82}, "structure": {"cell": {"a": 5.766}, "sites": [["Co", "8c", 0.25, 0.25, 0.25], ["Fe", "4a", 0, 0, 0], ["Ge", "4b", 0.5, 0.5, 0.5]], "relaxed_in": "rVV10", "starting_structure": "a calculated one from the Materials Project", "before_relaxation": {"space_group": "Fm-3m", "cell": {"a": 5.703}, "sites": [["Co", "8c", 0.25, 0.25, 0.25], ["Fe", "4a", 0, 0, 0], ["Ge", "4b", 0.5, 0.5, 0.5]]}}, "notes_on_the_results": {"notes": ["Relaxed Co₂FeGe: space group Fm-3m, 4 atoms in the primitive cell, 11.98 Å³ per atom, 8.54 g/cm³", "Neighbours: Co has 4 Ge at 2.50 Å, 4 Fe at 2.50 Å and 6 Co at 2.88 Å. Fe has 8 Co at 2.50 Å and 6 Ge at 2.88 Å. Ge has 8 Co at 2.50 Å and 6 Fe at 2.88 Å.", "Formation energy: −0.098 eV per atom, from ferromagnetic hcp Co (space group P6_3/mmc), ferromagnetic bcc Fe (space group Im-3m) and Ge (space group Fd-3m).", "Magnetism: ferromagnetic, with a net moment of 5.58 μB per formula unit (μ₀M = 1.356 T). The moments within atomic spheres, whose radii are about 0.4 of each atom's shortest bond and so grow with it, are Co 1.40, Fe 2.82 μB.", "This is the lowest state found from nine collinear starts. On the structure relaxed from parallel spins, rougher runs with fewer k-points give the states these energies in meV per Co or Fe atom, by the share of pairs that are opposed: parallel, 0; 1/4 of Co–Fe at 2.50 Å and 1/3 of Co–Co at 2.88 Å (1.1 μB on Co), +78; 1/4 of Co–Fe at 2.50 Å and half of Co–Co at 2.88 Å (1.0 μB on Co), +92. With each relaxed and with the full k-points, the best other state of short period lies 85 meV per Co or Fe atom higher. An order that turns over less often, as with two layers up and two down, or unevenly, as with one spin in four, lies closer to parallel spins, at +65 meV per Co or Fe atom with the full k-points, but isn't counted as the best other state. The list leaves out further states, from +130 up.", "Band gap (rVV10): none, so it is a metal. The density of states at the Fermi level, averaged over about 0.1 eV, is 0.81 per eV per atom. Its spin polarisation is 52%, in favour of the minority spin."]}, "run_times": {"this_calculation": ["VASP, rVV10 single point, 10 runs: from 17 s (4 atoms, 8×8×8 k-mesh, light settings) to 9.7 min (4 atoms, 8×8×8 k-mesh, spin-polarised, light settings) on 16 vCPUs, summing to 30 min.", "VASP, rVV10 single point, 2 runs (16 atoms, spin-polarised): 6.4 min (128 k-points, light settings) and 7.0 min (240 k-points) on 32 vCPUs.", "The learned potential PET-OMat, finite-difference Hessian to precondition DFT's relaxation, 5 runs: from 10 s (4 atoms) to 11 s (8 atoms) on 4 vCPUs (AMD EPYC), summing to 53 s.", "VASP, rVV10 relaxation, 4 runs (spin-polarised): from 2.2 min (4 atoms, 432 k-points, 3 steps) to 14 min (8 atoms, 192 k-points, 5 steps) on 16 vCPUs, summing to 29 min.", "VASP, rVV10 relaxation (16 atoms, 108 k-points, spin-polarised, 6 steps): 48 min on 32 vCPUs (Intel Xeon).", "VASP, rVV10 single point with band energies (4 atoms, 13×13×13 k-mesh, bands at 96 k-points, spin-polarised): 1.7 min on 16 vCPUs (AMD EPYC).", "Together these used 49 vCPU-hours."]}}